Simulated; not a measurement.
{"formula": "Y3P2S", "space_group": "Immm", "property": "relaxed structure and formation energy", "method": {"name": "r²SCAN", "program": "dft", "known_error": "On compounds other than oxides and halides in our tests, it missed measured formation enthalpies by 0.06 eV per atom and volumes by 1.6% on average. Its competing phases and elements may have used one too. Put on one zero, their energies agreed within 0.13 meV per atom in nine of ten, but about one magnetic run in fifty ended in another state."}, "notes": ["A learned potential took the relaxation's first steps, and DFT finished it. No distortion of lower symmetry was looked for, except any that an order of spins or orbitals brings, so the crystal may be unstable against one.", "The hull is built from a list of measured and predicted phases of these elements, in the same method. Most of those were relaxed by a learned potential and then loosely by DFT, which in a few left the potential's cell as it was.", "In our tests the cohesive energies of 22 transition metals missed by 0.4 eV per atom on average, and a compound carries its elements' errors in proportion.", "The states at the Fermi level are averaged over about 0.1 eV.", "A label such as Y1 counts that element's sites, in the structure's order.", "The formation energy is relative to hcp Y (ferromagnetic in r²SCAN, unlike the real metal; the moments lower that metal by about 40 meV per Y atom), black P (measured enthalpies usually start from red P or else from white P, which lies higher) and orthorhombic S₈.", "Our list of phases has no other structure of this formula, so none was compared."], "structure": {"cell": {"a": 3.985, "b": 5.624, "c": 11.953}, "sites": [["Y", "2a", 0, 0, 0], ["Y", "4i", 0, 0, 0.329], ["P", "4j", 0.5, 0, 0.1656], ["S", "2d", 0.5, 0, 0.5]], "relaxed_in": "r²SCAN", "before_relaxation": {"source": "a calculated one from the Open Quantum Materials Database", "space_group": "Immm", "cell": {"a": 3.985, "b": 5.624, "c": 11.94}, "sites": [["Y", "2a", 0, 0, 0], ["Y", "4i", 0, 0, 0.3293], ["P", "4j", 0.5, 0, 0.1657], ["S", "2d", 0.5, 0, 0.5]]}}, "values": {"formation_energy_eV_per_atom": -2.08, "energy_above_hull_meV_per_atom": 0, "cohesive_energy_eV_per_atom": 5.76, "band_gap_eV": 0.0, "states_at_fermi_level_per_eV_per_atom": 0.24, "unenhanced_sommerfeld_coefficient_mJ_per_K2_per_mol_of_atoms": 0.56, "density_g_per_cm3": 4.47, "volume_Å3_per_atom": 22.32, "magnetic_order": "none", "dimensions_of_bonding": 3, "is_polar": false, "nearest_neighbours_Å": {"Y–P": 2.79, "Y–S": 2.81}, "neighbours": {"Y1": "4 P at 2.81 Å and 2 S at 2.81 Å [YP₄S₂ octahedron]", "Y2": "4 P (2 at 2.79 and 2 at 2.81 Å) and 2 S at 2.85 Å [YP₄S₂ octahedron]", "P": "6 Y (2 at 2.79 and 4 at 2.81 Å)", "S": "6 Y (2 at 2.81 and 4 at 2.85 Å)"}, "shortest_distances_of_other_pairs_Å": {"Y–Y": 3.93}, "lowest_mixture_of_other_formulas": [{"formula": "Y4P3S", "space_group": "I4/mmm", "share_of_atoms": 0.667, "formation_energy_eV_per_atom": -2.04, "structure_is_from": "Alexandria"}, {"formula": "Y2PS", "space_group": "R-3m", "share_of_atoms": 0.333, "formation_energy_eV_per_atom": -2.142, "structure_is_from": "the Materials Project"}], "energy_above_that_mixture_meV_per_atom": -6}, "notes_on_the_results": {"notes": ["Through its 4 P and 2 S, each Y shares edges with 12 Y, and corners with 6 Y (Y–P/S–Y 177 to 180°).", "The relaxed crystal is itself among the listed phases, one from OQMD.", "No lower state came from starting with parallel spins."]}, "run_times": {"relaxation_and_ground_state": ["The learned potential PET-MAD, first guess at the structure, which DFT may not use (6 atoms): 12 s on 4 vCPUs (AMD EPYC).", "r²SCAN single point, 5 runs (6 atoms): from 7 s (243 k-points, light settings) to 13 s (648 k-points) on 4 vCPUs (AMD EPYC), summing to 49 s.", "r²SCAN relaxation (6 atoms, 320 k-points, 4 steps): 14 s on 4 vCPUs (AMD EPYC).", "r²SCAN relaxation (6 atoms, 648 k-points, 4 steps): 10 s on 16 vCPUs (AMD EPYC).", "r²SCAN single point with band energies (6 atoms, 320 k-points, bands at 249 k-points): 7 s on 16 vCPUs (AMD EPYC).", "Together these used 9.5 vCPU-minutes."]}}